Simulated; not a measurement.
{"formula": "V2Mo4Ge3C3", "space_group": "C2/c", "property": "orbital make-up of the electronic states", "method": {"name": "r²SCAN, with Löwdin's projections of the states", "program": "our DFT code", "known_error": "In our tests on 61 crystals, our DFT code and VASP agreed within 0.05 eV on a centre and 1 point on a share nine times in ten, but another choice of orbitals often changes a share by 10 to 60% of itself, and typically moves a centre by 0.1 eV, or by 0.3 for an early metal's d and 0.7 for a metal's p."}, "notes": ["Our DFT code projects the states on free atoms' orbitals, made orthogonal by Löwdin's method, and our own script averages over energy, so counts and shares are approximate.", "A shell's centre is the mean energy of the middle 80% of its filled states, over all its element's atoms, and its marks are the means around their 10% and 90% points. Its count includes its share of the bonds, so a formally empty shell has one too.", "Energies are from the Fermi level, and states are counted down to −17 eV. A shell may have gaps between its marks, so its centre is a mean and needn't be a level. Weight in a distant band can pull a mark far out, and the centre too.", "Densities of states are of both spins, and are converged to about 5%, except beside narrow peaks and in dips. Those at the Fermi level are averaged over about 0.1 eV, so beside a steep edge they take in its tail.", "The rest of the states lies in shells that aren't named, such as most elements' outer s, or in no orbital, as between the atoms. Most metals' empty p shells aren't projected on, so their neighbours' counts and shares take in part of that weight."], "structure": {"cell": {"a": 9.314, "b": 5.383, "c": 12.588, "beta": 104.25}, "sites": [["V", "8f", 0.0567, 0.0856, 0.9135], ["Mo", "8f", 0.1141, 0.4224, 0.0917], ["Mo", "8f", 0.2166, 0.4141, 0.4084], ["Ge", "4e", 0, 0.5992, 0.25], ["Ge", "8f", 0.1589, 0.0762, 0.2493], ["C", "4c", 0.25, 0.25, 0], ["C", "8f", 0.0793, 0.238, 0.5]], "relaxed_in": "r²SCAN", "starting_structure": "a calculated one from the Open Quantum Materials Database"}, "values": {"filled_shells": {"V 3d": {"electrons_per_atom": 3.9, "centre_eV": -2.82, "lower_mark_eV": -6.9, "upper_mark_eV": -0.4}, "Mo 4d": {"electrons_per_atom": 5.2, "centre_eV": -3.65, "lower_mark_eV": null, "upper_mark_eV": -0.6}, "Ge 4s": {"electrons_per_atom": 1.4, "centre_eV": -9.26, "lower_mark_eV": -11.4, "upper_mark_eV": -4.7}, "Ge 4p": {"electrons_per_atom": 2.7, "centre_eV": -3.85, "lower_mark_eV": -8.0, "upper_mark_eV": -1.3}, "C 2p": {"electrons_per_atom": 3.2, "centre_eV": -5.32, "lower_mark_eV": -6.7, "upper_mark_eV": -3.3}}, "states_at_the_fermi_level_per_eV_per_atom": 0.54, "mean_states_per_eV_per_atom_in_ranges_from_the_fermi_level": {"−1.5 to 0 eV": 0.5, "−0.3 to 0 eV": 0.6, "0 to 0.3 eV": 0.55, "0 to 1.5 eV": 0.79}, "shares_at_the_fermi_level_percent": {"Mo 4d": 49, "V 3d": 31, "Ge 4p": 10, "C 2p": 4, "Ge 4s": 2, "the rest": 3}, "states_at_the_fermi_level_per_eV_per_atom_of_its_element": {"V 3d": 1.01, "Mo 4d": 0.79, "Ge 4s": 0.038, "Ge 4p": 0.22, "C 2p": 0.095}}, "ground_state": {"method": "r²SCAN", "program": "our DFT code", "energy_above_hull_meV_per_atom": 78, "magnetic_order": "none"}, "notes_on_the_results": {"notes": ["Part of Mo 4d lies far down, among the s bands, which pull its lower mark down to −8.3 eV, so that isn't given as a value.", "Within 1.5 eV of the Fermi level the density of states, per eV and atom and averaged over about 0.1 eV, is highest (1.11) at +1.05 eV. Within 1.5 eV of the Fermi level it is lowest (0.34) at −0.95 eV."]}, "run_times": {"this_property": ["Our DFT code, r²SCAN single point with density of states (24 atoms, 192 k-points, 1,176-point k-mesh for the density of states): 3.2 min on 16 vCPUs (Intel Xeon)."]}}